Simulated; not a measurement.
{"formula": "ZnMnTeSe", "space_group": "R3m", "property": "piezoelectric response", "method": {"name": "r²SCAN+rVV10, from the Berry phases and stresses of strained cells, the Born charges and the vibrations at Γ, at 0 K, with those charges from Berry phases, and with the electronic permittivity in HSE06, in its magnetic order and averaged over that order's domains", "program": "dft", "known_error": "In our tests of r²SCAN on three crystals like wurtzite, d₃₃ was 2 to 20% from the measured one, and a soft crystal's coefficients, or those whose electrons' and atoms' parts largely cancel, can be much further off; none of those tests was on a magnet."}, "notes": ["Perturbation theory here doesn't take r²SCAN with spin, so the electronic permittivity, on which k² and g rest in part, is HSE06's. In our tests HSE06's electronic permittivity was 5% below the measured one in MnO, and 7 to 25% below PBEsol+U's in four oxides.", "The coefficients are the independent ones of one structural domain, in Voigt's notation, with x along a and y in the plane of a and b. e is for a held strain, and d for a free crystal. Both change sign in the inverted crystal.", "The values leave out spin–orbit coupling.", "The remaining notes are on the crystal's structure and ground state.", "Without a U, the gap in r²SCAN+rVV10 of a compound with moments on an open d shell can be several times too narrow.", "With spin–orbit coupling a gap in r²SCAN+rVV10 is usually too narrow, so it needn't be nearer the real one than the gap without.", "r²SCAN+rVV10 can choose the wrong magnetic order, or give one to a crystal that really has none."], "caution": "Some of these results are doubtful; see the notes after them.", "values": {"largest_longitudinal_e_C_per_m2": 0.12, "largest_longitudinal_d_pC_per_N": 2.2, "largest_shear_d_pC_per_N": 2.9, "size_of_hydrostatic_d_pC_per_N": 0.3, "largest_longitudinal_g_mV_m_per_N": 28.8, "largest_thickness_coupling_k2_percent": 0.2, "largest_shear_thickness_coupling_k2_percent": 0.3, "largest_clamped_film_e31f_C_per_m2": 0.1, "largest_harvesting_figure_GPa": 0.12, "e_C_per_m2": {"e15": 0.0, "e22": -0.03, "e31": -0.05, "e33": 0.12}, "d_pC_per_N": {"d15": 0.9, "d22": -0.8, "d31": -1.0, "d33": 2.2}, "elastic_constants_GPa": {"C11": 86.6, "C12": 41.3, "C13": 34.5, "C33": 84.0, "C44": 15.9, "C14": -6.6}}, "structure": {"cell": {"a": 4.222, "c": 20.557}, "sites": [["Zn", "3a", 0, 0, 0], ["Mn", "3a", 0, 0, 0.4881], ["Te", "3a", 0, 0, 0.6211], ["Se", "3a", 0, 0, 0.1193]], "relaxed_in": "r²SCAN+rVV10", "starting_structure": "a calculated one from the Alexandria database"}, "ground_state": {"method": "r²SCAN+rVV10", "program": "dft", "energy_above_hull_meV_per_atom": 37, "magnetic_order": "antiferromagnetic"}, "notes_on_the_results": {"notes": ["The longitudinal e is largest in size along c, at +0.12 C/m². Of that, −0.74 comes from the electrons with the atoms held, and +0.86 from the atoms' shifts, to which the vibration at 186 cm⁻¹ (73% Mn and 24% Te, by kinetic energy) gives +0.54.", "A plate's most nearly longitudinal thickness vibration has a coupling k² of up to 0.2%, with the plate's normal along c. Along it, the static permittivity with the cell held is 8.7, and the stiffness against stretching is 84 GPa. A shear thickness vibration's k² is up to 0.3%, with the normal along (x, y, z) = (0.00, 0.64, 0.77). Its motion is along (x, y, z) = (0.00, 0.74, −0.67), with an e of 0.07 C/m² in size and a stiffness at zero field of 26.1 GPa. The static permittivity along that normal is 8.7.", "In a film that its substrate holds in the plane, the transverse coefficient e₃₁,f, which is the charge on its faces for a stretch in the plane, is up to 0.10 C/m² in size, with the film's normal along c. With that normal, e₃₁,f is −0.10 C/m² for any stretch in the plane. Of the −0.10, +0.67 comes from the electrons with the atoms held, and −0.77 from the atoms' shifts, to which the vibration at 186 cm⁻¹ (73% Mn and 24% Te, by kinetic energy) gives −0.51. The harvesting figure e₃₁,f²/ε is up to 0.12 GPa, with the normal along c, where the film's relative permittivity is 8.7.", "In size, the largest longitudinal d is 2.2 pC/N, along c. The largest voltage coefficient g of a plate with electrodes on its faces, which is d over the free crystal's permittivity, both along its normal, is 28.8 mV m/N, along c. The largest shear coefficient of any cut is 2.9 pC/N in size, with the field along (x, y, z) = (0.00, 0.68, 0.73), and the shear in a plane that contains the field. The hydrostatic coefficient, which is the polarisation that an equal pressure on all sides gives, is 0.3 pC/N in size. For a field along the polar axis, in whichever sense gives the larger result, the least of the three principal strain coefficients is −1.3 pC/N.", "The electrons' and the atoms' parts largely cancel, so e and the figures that follow from it are rough.", "For comparison, the crystal was relaxed again and calculated wholly in PBEsol, with a U of 3.9 eV on Mn, without dispersion forces. Its volume there is 1.5% larger. Its gap on the k-mesh is then 1.53 eV. That gives a largest longitudinal e of 0.10 C/m² and d of 1.8 pC/N. That relaxation, and any run in PBEsol with phonons or Berry phases, count in this record's times, but not in its values.", "The remaining notes are on the crystal's structure and ground state.", "A non-collinear magnetic order, of which none was calculated, is likely to be lower.", "In its magnetic order, a distortion strains the crystal by up to 0.3%, which is averaged out in the structure that is given."]}, "run_times": {"this_property": ["r²SCAN+rVV10 finite-difference Γ-point phonons with their ground state (8 atoms, 80 k-points, spin-polarised): 2.9 min on 16 vCPUs (Intel Xeon).", "r²SCAN+rVV10 single point with Berry-phase polarisation, 26 runs (8 atoms, spin-polarised): from 8 s to 32 s (both of those: 196 k-points) on 16 vCPUs, summing to 6.3 min.", "HSE06 single point (8 atoms, 24 k-points, spin-polarised): 17 s on 16 vCPUs (AMD EPYC).", "HSE06 DFPT permittivity and Born charges with their ground state (8 atoms, 24 k-points, 432-point k-mesh for the field's response in a reduced basis, 504-point k-mesh for the sum of the electric susceptibility, 12-point k-mesh for the exact exchange in that response, spin-polarised): 51 min on 32 vCPUs (Intel Xeon).", "PBEsol+U single point, 2 runs (8 atoms, spin-polarised): 13 s (48 k-points) and 30 s (200 k-points) on 4 vCPUs (AMD EPYC).", "PBEsol+U relaxation (8 atoms, 48 k-points, spin-polarised, 5 steps): 20 s on 4 vCPUs (AMD EPYC).", "PBEsol+U single point with band energies (8 atoms, 200 k-points, bands at 108 k-points, spin-polarised): 19 s on 16 vCPUs (AMD EPYC).", "PBEsol+U single point with band energies (8 atoms, 200 k-points, bands at 11 k-points, spin-polarised): 28 s on 4 vCPUs (AMD EPYC).", "PBEsol+U DFPT Γ-point phonons, permittivity and Born charges with their ground state (8 atoms, 80 k-points, 360-point k-mesh for the density and further k-points of its own for the field's response, spin-polarised): 1.8 min on 16 vCPUs (AMD EPYC).", "PBEsol+U single point with Berry-phase polarisation, 9 runs (8 atoms, 320 k-points, spin-polarised): 9 to 28 s each on 16 vCPUs, summing to 2.4 min.", "Together these used 31 vCPU-hours."]}}